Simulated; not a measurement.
{"formula": "AgSiF5", "space_group": "C2/c", "property": "surface energy and band edges", "of": {"face": "(1 1 0)", "terminations": ["F, with Ag at 1.00 Å beneath it as cut", "F, with F at 1.07 Å beneath it as cut"]}, "method": {"name": "r²SCAN on a slab, with HSE06 for the band edges that are marked so", "program": "dft", "known_error": "In our tests on ten faces, ionisation energies were on average 0.4 eV off in HSE06 and 0.8 in r²SCAN, and up to 1.1 and 1.7 too low (MgO), and seven faces' affinities 0.3 and 0.4 eV off on average, and up to 0.9 and 1.2; the surface energy is untested."}, "notes": ["The band edges are the crystal's own, and leave out the face's states in the gap, which either side may hold.", "The cut isn't flat, but goes round some atoms.", "The cut breaks 11.3 Ag–F (2.53 to 2.61 Å) and 2.8 Si–F (1.79 Å) bonds per nm², for the two new faces together.", "The slab's two sides differ, so its energy and stress are their means, and any pair of numbers is in the order of the terminations.", "The slab is bare and stoichiometric. A learned potential (PET-OMat) chose its cut and starting positions, from which r²SCAN relaxed it, with its middle held. A reconstruction may have been missed.", "The remaining notes are on the crystal's structure and ground state.", "r²SCAN puts Cu's and Ag's filled d levels too high, so such a compound's gap is typically 1 to 2 eV too narrow, and can close."], "caution": "Some of these results are doubtful; see the notes after them.", "values": {"mean_surface_energy_J_per_m2": 0.27, "ionisation_energy_eV": [7.43, 8.64], "electron_affinity_eV": [3.73, 4.94], "ionisation_energy_hse06_eV": [8.55, 9.87], "electron_affinity_hse06_eV": [3.26, 4.58], "filled_surface_states_above_valence_top_eV": 0.18, "empty_surface_states_below_conduction_bottom_eV": 0.36, "mean_tensile_surface_stress_averaged_over_directions_N_per_m": 0.0, "outer_atoms_move_out_from_slab_middle_A": [{"F": 0.04}, {"F": 0.18}]}, "structure": {"cell": {"a": 8.318, "b": 9.614, "c": 6.024, "beta": 126.26}, "sites": [["Ag", "4e", 0, 0.1259, 0.25], ["Si", "4c", 0.25, 0.25, 0], ["F", "4e", 0, 0.6926, 0.25], ["F", "8f", 0.1702, 0.095, 0.0164], ["F", "8f", 0.236, 0.3051, 0.2495]], "relaxed_in": "r²SCAN", "starting_structure": "a calculated one from the Alexandria database", "slab": {"atoms": 42, "thickness_A": 16.5, "surface_cell": {"a": 6.02, "b": 6.36, "gamma": 67.2}}}, "ground_state": {"method": "r²SCAN", "program": "dft", "energy_above_hull_meV_per_atom": 20, "magnetic_order": "none"}, "notes_on_the_results": {"notes": ["Relaxing moves F atoms by up to 1.2 Å, so the values are of a face that has rearranged, and may no longer end as it was cut.", "Another cut of this face gives 0.28 J/m², as the mean of its two sides."]}, "run_times": {"this_property": ["The learned potential PET-OMat, first guess at the structure, which DFT may not use (14 atoms): 10 s on 4 vCPUs (AMD EPYC).", "The learned potential PET-OMat, screening and relaxations of candidate slabs, 3 runs (at most 128 atoms): from 86 s (1 face) to 9.6 min (12 faces) on 16 vCPUs (AMD EPYC), summing to 14 min.", "r²SCAN relaxation in a fixed cell, 8 runs (9 k-points, cell with vacuum): from 24 s (28 atoms, 6 steps) to 81 s (56 atoms, 16 steps) on 16 vCPUs, summing to 5.2 min.", "r²SCAN single point, 10 runs (cell with vacuum): from 7 s (28 atoms, 16 k-points) to 42 s (42 atoms, 16 k-points) on 16 vCPUs, summing to 4.3 min.", "r²SCAN single point, 7 runs: from 16 s (14 atoms, 80 k-points) to 43 s (42 atoms, 4 k-points, cell with vacuum) on 4 vCPUs (Intel Xeon), summing to 3.2 min.", "r²SCAN single point with band energies, 4 runs (bands at 20 k-points, cell with vacuum): from 35 s to 89 s (both of those: 42 atoms, 16 k-points) on 16 vCPUs, summing to 4.0 min.", "r²SCAN single point with band energies, 2 runs (14 atoms, bands at 1 k-point): 7 s (3×3×3 k-mesh) and 8 s (36 k-points) on 4 vCPUs (Intel Xeon).", "HSE06 single point with band energies (14 atoms, 3×3×3 k-mesh, bands at 2 k-points): 9 s on 16 vCPUs (Intel Xeon).", "HSE06 single point, 4 runs (4 k-points, cell with vacuum): from 26 s (28 atoms) to 42 s (42 atoms) on 16 vCPUs (Intel Xeon), summing to 2.3 min.", "Together these used 8.1 vCPU-hours.", "These runs were for 4 cuts of its faces together."]}}